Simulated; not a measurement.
{"formula": "Na2YbCdSb2", "space_group": "Pmc2_1", "property": "surface energy and work function", "of": {"face": "(0 1 1)", "terminations": ["Na, with Sb at 0.71 Å beneath it as cut", "Na, with Yb at 0.22 Å beneath it as cut"]}, "method": {"name": "r²SCAN+rVV10 on a slab", "program": "dft", "known_error": "In our r²SCAN tests, work functions were 0.2 eV too low on average and up to 0.7 (37 faces of 16 crystals), and five elements' mean surface energies within 21% of measurement; compounds' are untested."}, "notes": ["The surface stress is rough: in our test on one face of a metal, it went from 0.8 to 1.9 N/m with the mesh and the thickness.", "The cut breaks 10.9 Na–Na (3.46 to 3.52 Å), 10.9 Na–Sb (3.07 to 3.57 Å), 5.4 Na–Yb (3.65 to 3.82 Å), 3.6 Yb–Cd (3.44 Å), 3.6 Yb–Sb (3.23 Å), 1.8 Cd–Sb (2.99 Å) and 1.8 Na–Cd (3.65 Å) bonds per nm², for the two new faces together.", "The slab's two sides differ, so its energy and stress are their means, and any pair of numbers is in the order of the terminations.", "The slab is bare and stoichiometric. A learned potential (PET-OMat) chose its cut and starting positions, from which r²SCAN+rVV10 relaxed it, with its middle held. A reconstruction may have been missed, and no other thickness was tried.", "The values leave out spin–orbit coupling.", "The remaining notes are on the crystal's structure and ground state.", "r²SCAN binds trivalent Yb too weakly, by about 0.6 eV for each Yb atom beyond its usual error, and divalent YbCl₂ by 0.4, in our tests against measurement.", "r²SCAN puts ytterbium's filled 4f states too high, so the real gap may be much wider than r²SCAN's."], "structure": {"cell": {"a": 4.616, "b": 9.124, "c": 7.695}, "sites": [["Na", "2a", 0, 0.1696, 0], ["Na", "2b", 0.5, 0.0773, 0.316], ["Yb", "2a", 0, 0.4441, 0.3753], ["Cd", "2b", 0.5, 0.313, 0.7116], ["Sb", "2a", 0, 0.1573, 0.5961], ["Sb", "2b", 0.5, 0.3811, 0.0911]], "relaxed_in": "r²SCAN+rVV10", "starting_structure": "a calculated one from the Materials Project", "slab": {"atoms": 24, "thickness_A": 11.8, "surface_cell": {"a": 4.62, "b": 11.94, "gamma": 90.0}}}, "values": {"mean_surface_energy_J_per_m2": 0.63, "work_function_eV": [2.25, 2.34], "mean_tensile_surface_stress_averaged_over_directions_N_per_m": 0.0, "outer_atoms_move_out_from_slab_middle_A": [{"Na": 0.09}, {"Na": -0.26}]}, "ground_state": {"method": "r²SCAN+rVV10", "program": "dft", "energy_above_hull_meV_per_atom": 0, "magnetic_order": "none"}, "notes_on_the_results": {"notes": ["Another cut of this face gives 0.73 J/m², as the mean of its two sides.", "The remaining notes are on the crystal's structure and ground state.", "Spin–orbit coupling takes the ground state's density of states at the Fermi level from 0.00 to 3.11 per eV per atom."]}, "run_times": {"this_property": ["The learned potential PET-OMat, first guess at the structure, which DFT may not use (12 atoms): 11 s on 4 vCPUs (AMD EPYC).", "The learned potential PET-OMat, screening and relaxations of candidate slabs, 3 runs (at most 112 atoms): from 59 s (1 face) to 5.2 min (13 faces) on 16 vCPUs (AMD EPYC), summing to 7.5 min.", "r²SCAN+rVV10 relaxation in a fixed cell, 6 runs (cell with vacuum): from 50 s (24 atoms, 40 k-points, 5 steps) to 2.6 min (48 atoms, 16 k-points, 6 steps) on 16 vCPUs (AMD EPYC), summing to 9.3 min.", "r²SCAN+rVV10 single point, 10 runs: from 33 s (12 atoms, 648 k-points) to 2.4 min (48 atoms, 36 k-points, cell with vacuum) on 16 vCPUs (AMD EPYC), summing to 12 min.", "Together these used 7.5 vCPU-hours.", "These runs were for 6 cuts of its faces together."]}}